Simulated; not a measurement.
{"title": "The residual resistivity of Al5W (space group P6_322) with a long-range order of -0.01", "composition, at.%": {"Al": 83.3, "W": 16.7}, "the perfect crystal": "Al5W (space group P6_322), P6_322 (182)", "series": ["The residual resistivity of Al5W (space group P6_322) as it loses its order", "The residual resistivity of aluminides with a long-range order of about 0"], "method": "The Kubo–Greenwood formula, summed by our own script on the levels and velocities of plane-wave PAW DFT in VASP 6.6.1, in r²SCAN, PBEsol and LDA, all on structures that PBEsol relaxed at 400 eV on 2×2×2 k-points. Each method has one self-consistent run on each cell, on 8 other inequivalent k-points, at 400 eV, with a Gaussian smearing of 0.1 eV and the PBE PAW datasets Al and W. The runs have no spin, and no moments were tried. A periodic cell conducts perfectly by itself, so each one's conductivity, as a mean over directions, was summed with an added scattering rate η of 0.1 to 0.5 eV (a Lorentzian's half width), and fitted to 1/(ρ + aη) + cη. The result is the cells' mean ρ, and the extrapolation is our own. The atoms are at rest, so it leaves out phonons, as well as grain boundaries, surfaces, spin–orbit coupling and localisation beyond the cell.", "structures found by": "Three supercells of different shapes each had 160 Al and 32 W sites. In each, 27 random atoms of each element swapped places. The long-range order is 1 less the shares of each element's sites that hold the other, so that 0 is random. Each cell was shaken and relaxed on the learned potential PET-MAD, and PBEsol then relaxed its atoms and its cell. The disorder is frozen in, and wasn't annealed. We didn't calculate whether the crystal would hold so much, or would hold it in this form, so a real film may instead have other defects, clusters or a second phase.", "our tests": "We compared about 680 of our results with about 3 defects for each 100 sites, in PBEsol, with the dilute limit by another method and program, which they needn't match exactly. In hosts with ample carriers, about 530 defects with no spin gave a median of 0.99 times that limit, with four fifths between 0.78 and 1.22 times, and all between 0.3 and 2.5. Another 70 weak scatterers, whose limit is under 5 µΩ·cm, gave 0.8 to 2.3 times, and 34 that were run with spin 0.2 to 1.9. In semimetals and other hosts with few carriers, 46 gave 0.1 to 3.3 times. That leaves out the cases that we call unresolved and ten whose guests lay in another place, and no larger amount was compared. The functionals share these errors, so their spread is no bound on them.", "lab check": "This method narrowly passed its lab check on crystals. r²SCAN (or PBEsol, for three with moments) was off by a factor of 1.32 on average, where our limit for passing is 1.35, against the measured residual resistivities of 21 crystals with 2 to 26% of vacancies or solutes. It gave 0.6 to 1.3 times the measured value, but 3.5 times for one nitride whose perfect crystal is unstable. It put in the right order all ten pairs that differ only in amount, and whose measured values differ by over 20%. None had interstitials or exchanged atoms, and none was of NiAl, TiN, Ru, Mo, Rh or Ir.", "doubts": ["Some of these results are doubtful; see the notes after them."], "results": {"r²SCAN": {"the residual resistivity, in µΩ·cm": 112, "the same from each cell alone, µΩ·cm": [113, 114, 109], "the same from η of 0.2 to 0.6 eV, µΩ·cm": 112, "states at the Fermi level, per eV and atom": 0.41, "the perfect crystal's states there": 0.16, "energy over the perfect crystal, eV per atom": 0.168}, "PBEsol": {"the residual resistivity, in µΩ·cm": 108, "the same from each cell alone, µΩ·cm": [110, 110, 104], "the same from η of 0.2 to 0.6 eV, µΩ·cm": 108, "states at the Fermi level, per eV and atom": 0.44, "the perfect crystal's states there": 0.17, "energy over the perfect crystal, eV per atom": 0.151}, "LDA": {"the residual resistivity, in µΩ·cm": 107, "the same from each cell alone, µΩ·cm": [109, 109, 103], "the same from η of 0.2 to 0.6 eV, µΩ·cm": 107, "states at the Fermi level, per eV and atom": 0.44, "the perfect crystal's states there": 0.17, "energy over the perfect crystal, eV per atom": 0.154}}, "the methods' range, as % of their mean": 5, "each element's rough share of the states at the Fermi level within the atoms' spheres, in r²SCAN, %": {"Al": 30, "W": 70}, "the relaxed cells, in PBEsol": {"density, g/cm³": 5.68, "the perfect crystal's density, g/cm³": 5.83, "swelling over the perfect crystal with as many sites, % by volume (unsure by 0.5 points or more)": 2.8, "the largest principal strain of any cell against the perfect crystal, at equal volumes, % (unsure by up to 2 points)": 3.6, "rms move of the atoms from their sites, Å": 0.12, "shortest and typical distance from an atom of the first element to the nearest of the second, Å": {"W–W": [2.64, 2.75], "W–Al": [2.62, 2.7], "Al–Al": [2.6, 2.71]}}, "the first cell": {"vectors, Å": [[4.802, -8.389, -9.233], [4.833, -8.34, 9.202], [-14.504, -8.394, -0.046]], "atoms, Å": [["Al", -7.18, -12.6, -2.2], ["Al", -7.24, -12.6, -6.94], ["Al", -7.14, -9.8, -2.2], ["Al", -4.82, -11.14, -6.85], ["Al", -1.58, -19.54, -0.09], ["Al", -8.01, -11.22, -4.58], ["Al", -5.5, -12.53, -4.51], ["Al", 0.82, -20.85, 0.07], ["Al", -4.13, -18.2, 0.04], ["Al", -5.6, -9.76, -4.56], ["Al", -2.48, -18.21, 2.27], ["Al", -4.69, -11.17, -2.25], ["Al", -4.85, -16.68, 6.83], ["Al", -4.86, -16.79, 2.25], ["Al", -4.8, -13.9, 6.9], ["Al", -2.5, -15.42, 2.37], ["Al", -4.04, -15.38, -0.06], ["Al", -5.77, -15.41, 4.58], ["Al", -3.2, -16.77, 4.68], ["Al", -1.63, -16.81, -0.08], ["Al", -3.23, -13.94, 4.62], ["Al", -4.81, -13.97, 2.31], ["Al", -7.2, -6.98, -2.25], ["Al", -7.31, -12.73, 2.32], ["Al", -2.46, -18.18, -2.37], ["Al", -4.77, -11.16, 2.39], ["Al", -6.32, -11.2, 0.08], ["Al", -8.02, -11.25, 4.54], ["Al", -5.69, -12.59, 4.58], ["Al", -8.79, -9.79, -0.09], ["Al", -7.22, -9.78, 2.34], ["Al", 0.01, -19.48, -2.26], ["Al", -4.82, -16.77, -2.28], ["Al", -4.87, -16.75, -6.91], ["Al", -4.77, -13.98, -2.23], ["Al", -8.8, -7.01, 0.05], ["Al", -5.66, -15.3, -4.52], ["Al", -3.24, -16.77, -4.67], ["Al", -1.62, -22.29, -0.12], ["Al", -4.8, -14.0, -6.84], ["Al", -4.88, -8.3, -2.28], ["Al", -0.09, -16.72, 2.24], ["Al", 0.02, -13.9, 6.7], ["Al", 2.36, -15.34, 2.2], ["Al", -3.4, -8.3, -4.67], ["Al", 3.1, -16.68, 0.03], ["Al", -1.69, -14.07, -0.09], ["Al", -0.06, -14.03, 2.22], ["Al", -2.37, -6.88, -2.48], ["Al", -2.33, -12.42, 7.08], ["Al", -2.43, -12.51, 2.18], ["Al", 2.48, -18.03, -2.13], ["Al", -0.11, -11.12, 2.11], ["Al", -1.77, -11.22, -0.21], ["Al", -3.19, -11.1, 4.7], ["Al", -0.82, -12.55, 4.53], ["Al", 0.68, -12.52, -0.15], ["Al", -4.06, -9.75, 0.02], ["Al", -0.71, -9.75, 4.52], ["Al", -2.4, -9.69, 2.27], ["Al", -0.06, -11.11, 7.01], ["Al", 0.08, -16.77, -2.3], ["Al", -4.85, -8.39, 2.34], ["Al", 0.01, -13.97, -2.33], ["Al", -2.45, -7.01, 2.19], ["Al", -4.09, -6.93, -0.1], ["Al", -0.9, -15.42, -4.66], ["Al", -3.23, -8.41, 4.73], ["Al", -1.63, -8.28, -0.1], ["Al", -6.43, -5.55, 0.11], ["Al", 1.57, -14.06, -4.64], ["Al", -0.08, -13.97, -6.86], ["Al", -2.43, -12.64, -2.35], ["Al", -2.38, -9.58, -2.41], ["Al", 0.0, -11.17, -6.86], ["Al", -0.9, -12.57, -4.6], ["Al", -4.09, -4.17, -0.02], ["Al", -0.83, -9.68, -4.62], ["Al", -2.42, -9.75, -6.78], ["Al", 0.1, -5.5, -2.4], ["Al", 7.19, -15.28, 2.11], ["Al", 5.62, -15.34, -0.07], ["Al", -0.91, -6.96, -4.72], ["Al", 1.51, -8.4, -4.71], ["Al", 8.14, -16.62, -0.16], ["Al", 3.07, -13.88, -0.13], ["Al", 4.76, -13.99, 2.23], ["Al", 2.39, -6.88, -2.35], ["Al", 2.36, -12.53, 6.76], ["Al", 2.3, -12.53, 2.2], ["Al", 2.41, -9.71, 6.83], ["Al", 4.75, -11.19, 2.12], ["Al", 3.11, -11.04, -0.13], ["Al", 1.57, -11.17, 4.52], ["Al", 3.99, -12.62, 4.49], ["Al", 5.59, -12.53, -0.08], ["Al", 0.66, -9.67, -0.16], ["Al", 4.07, -9.82, 4.57], ["Al", 2.26, -9.72, 2.21], ["Al", 0.04, -2.82, -2.17], ["Al", 0.06, -8.27, 6.77], ["Al", 2.3, -6.99, 2.25], ["Al", 0.8, -6.98, -0.06], ["Al", -0.72, -6.99, 4.55], ["Al", 3.31, -8.28, -0.06], ["Al", -1.64, -5.44, -0.07], ["Al", 1.53, -5.56, 4.61], ["Al", -0.11, -5.58, 2.35], ["Al", 2.42, -6.93, 6.79], ["Al", 2.32, -12.5, -2.38], ["Al", 2.35, -12.58, -6.88], ["Al", 2.23, -9.67, -2.36], ["Al", 4.81, -11.23, -6.88], ["Al", -1.62, -2.71, 0.05], ["Al", 1.55, -11.29, -4.57], ["Al", 0.83, -4.29, 0.04], ["Al", 5.6, -18.06, -0.08], ["Al", 3.83, -9.9, -4.64], ["Al", 2.38, -9.69, -7.02], ["Al", 4.78, -11.2, -2.39], ["Al", 7.19, -12.61, 2.22], ["Al", -7.21, -18.11, 6.73], ["Al", -4.83, -19.66, 2.37], ["Al", -6.45, -19.56, -0.1], ["Al", 6.39, -11.29, 4.71], ["Al", -10.63, -12.75, -4.59], ["Al", -4.11, -20.9, -0.15], ["Al", -8.84, -18.08, -0.16], ["Al", -5.66, -18.19, 4.5], ["Al", -7.27, -18.21, 2.19], ["Al", -9.65, -11.17, -2.37], ["Al", -9.49, -16.77, 6.75], ["Al", 4.81, -8.48, 2.27], ["Al", -9.62, -13.93, 6.82], ["Al", -7.29, -15.43, 2.3], ["Al", -8.83, -15.32, -0.02], ["Al", 4.08, -7.11, 4.54], ["Al", -9.73, -13.98, 2.27], ["Al", -7.27, -20.91, -2.43], ["Al", -12.06, -12.58, 2.19], ["Al", -7.24, -18.15, -2.39], ["Al", -9.65, -11.12, 2.25], ["Al", -11.25, -11.19, 0.01], ["Al", 6.34, -11.19, -4.74], ["Al", -10.48, -12.63, 4.53], ["Al", -8.81, -12.62, 0.03], ["Al", -13.67, -9.76, 0.0], ["Al", -5.64, -18.15, -4.68], ["Al", -4.79, -19.55, -2.45], ["Al", 4.77, -8.39, -2.44], ["Al", -9.66, -16.83, -7.01], ["Al", -9.67, -13.98, -2.31], ["Al", -7.27, -15.39, -6.94], ["Al", -4.11, -23.65, -0.2], ["Al", 3.95, -7.04, -4.73], ["Al", -8.1, -16.83, -4.72], ["Al", -11.24, -8.36, -0.07], ["Al", -8.14, -14.0, -4.63], ["Al", -4.86, -22.36, 2.02], ["Al", -7.23, -15.36, -2.26], ["W", -6.38, -13.98, 0.09], ["W", -7.18, -12.5, 6.83], ["W", -4.05, -12.59, 0.02], ["W", -5.64, -9.78, 4.7], ["W", -2.44, -15.4, -6.92], ["W", -6.48, -8.39, 0.07], ["W", -3.27, -14.09, -4.54], ["W", -2.36, -15.45, -2.42], ["W", 0.74, -15.4, -0.09], ["W", -0.91, -15.34, 4.56], ["W", 1.57, -13.9, 4.4], ["W", 2.52, -15.24, -2.43], ["W", -2.46, -12.54, -6.85], ["W", 3.21, -19.45, 0.26], ["W", -3.15, -11.11, -4.54], ["W", 0.79, -18.14, 0.09], ["W", -0.15, -11.12, -2.41], ["W", 0.01, -8.16, -2.45], ["W", 4.82, -16.73, 2.15], ["W", 1.52, -5.74, -4.75], ["W", -0.1, -8.35, 2.17], ["W", 4.86, -13.92, -2.22], ["W", 1.72, -8.44, 4.54], ["W", 3.91, -12.63, -4.56], ["W", -11.99, -12.52, -2.17], ["W", -8.08, -16.95, 4.43], ["W", -6.42, -16.72, -0.05], ["W", -11.24, -13.97, -0.06], ["W", -8.16, -14.03, 4.56], ["W", -7.22, -15.29, 6.88], ["W", -12.05, -9.76, 2.21], ["W", 7.92, -13.9, -0.2]]}, "notes_on_the_results": {"doubts": ["A cell changed its shape by 4%, which a film's surroundings might not allow."]}, "run_times": ["relaxations with the learned potential PET-MAD, and not DFT, 4 runs (192 atoms): 21 to 51 s each on 4 vCPUs (Intel Xeon).", "PBEsol relaxation, in VASP, 4 runs (192 atoms): 365 to 1,224 s each on 32 vCPUs (AMD EPYC, Intel Xeon).", "r²SCAN single point with optical matrix elements, in VASP, 6 runs (192 atoms): 878 to 2,283 s each on 32 vCPUs (AMD EPYC, Intel Xeon).", "PBEsol single point with optical matrix elements, in VASP, 6 runs (192 atoms): 641 to 1,298 s each on 32 vCPUs (AMD EPYC, Intel Xeon).", "LDA single point with optical matrix elements, in VASP, 6 runs (192 atoms): 527 to 727 s each on 32 vCPUs (AMD EPYC, Intel Xeon)."]}